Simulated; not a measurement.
{"film": "amorphous In–Ga–Zn oxide (In:Ga:Zn = 3:1:1)", "defect": "one added H", "method": "Plane-wave PAW DFT in VASP 6.6.1, with the potentials In_d, Ga_d_GW, Zn, O and H, at 450 eV, in a periodic amorphous cell of about 72 metal atoms, made self-consistent at the one k-point (¼, ¼, ¼). Each run begins with a rough one in PBEsol, which in a charged cell gives a BRMIX warning, as it starts from neutral atoms. Every run is a single point at a structure that r²SCAN relaxed in our DFT code, in a cell that a learned potential had quenched. A defect's structure is a minimum from a search about one site. It needn't be the lowest there, nor its charge the stable one. The cell has one defect for about 100 O, and a uniform background cancels any charge. Its O are matched to the perfect film's by the least movement, which also names any vacant site, and a distance from the defect is from the nearest of that site and its H. r²SCAN and LAK are meta-GGAs, and HSE06 is a screened hybrid. A quadrupole coupling, as NMR sees it, is C_Q = eQV_zz/h, where V_zz is the largest principal value in size of the electric field gradient at the nucleus, with the atoms at rest and no spin. η is that tensor's asymmetry, from 0 to 1, and near 1 the sign of C_Q means little. Q is 2.85783 for ²H, −25.58 for ¹⁷O, 772 for ¹¹⁵In, 107 for ⁷¹Ga and 122 for ⁶⁷Zn, in mb (Pyykkö, Mol. Phys. 116, 1328, 2018), the last good to 8%. The cores are frozen, so their polarisation is left out. The atoms described are any H, any hydroxyl's O, the nearest metal to any H on metal and, where electrons are trapped, the nearby metal or pair of metals whose spheres gain most s electrons in r²SCAN. Beside an H, those must also match the metals that hold the electrons in our DFT code. If that leaves no O or no metal, the most changed one is added, which is that within 4 Å whose 1s level the defect moves most, up or down. In, Ga and Zn count as bonded to O within 2.65, 2.35 and 2.5 Å, and to H within 2.45, 2.2 and 2.25, and H to O within 1.3.", "film's_making": "The film is modelled by 8 cubic, periodic and stoichiometric cells of 168 atoms, with no surface and no hydrogen of their own. A learned potential cooled each from a melt, at 10 K/ps from 1,900 to 700 K, at no pressure. r²SCAN relaxed the cells to zero pressure, though a cube keeps a shear stress of about 1 GPa, and aged them: it put a vacancy (neutral, and +2) or a proton at each O, or a hydride beside each metal atom, relaxed, undid that and relaxed again, and kept any form that was over 0.04 eV lower with no O–O or metal–metal bond. A wider search can still find lower ones. A sputtered or ALD film isn't made so, and its structure may differ.", "known_errors": "Against PySCF's r²SCAN with all electrons in 11 small molecules, the gradients at In, Ga and Zn were on average 10 to 12% too small with the usual potentials, and 2 to 4% with semicore ones, which free the next s and p shells. With either they were about 4% too small at O, and 3% too large at H. In four cells of amorphous InGaZnO₄, semicore potentials raised In's by 10%, Ga's by 9% and Zn's by 4%. No value here is corrected for that. In five defects' cells with the usual potentials, a cutoff of 600 eV or four k-points moved an element's in r²SCAN by under 1% on average. No larger cell was tried, and no second code has repeated a film.", "lab_check": "Against seven measured couplings of Zn, Ga and O in crystalline oxides and hydroxides, r²SCAN's median miss was 20%, which misses our bar of 15%, LAK's 20% and HSE06's 18%. r²SCAN's were 20 to 26% too small at three Ga, 43% at the one Zn, and up to 17% too large at three O. With semicore potentials, which we tried afterwards, its median miss was 18%. We found none at In or H, or in a film.", "series": "Quadrupole couplings: added H atoms in amorphous In–Ga–Zn oxide (In:Ga:Zn = 3:1:1)", "cell": {"name": "cell 3, site 136", "atoms_with_no_defect": "In42 Ga14 Zn14 O98", "side_Å": 13.0, "film's_density_g/cm³": 6.27}, "charge": "+1", "hydrogen_is": "a hydroxyl", "atoms_within_4_Å_of_the_defect_or_described_below,_by_their_numbers_in_this_cell,_xyz_in_Å": "H 168: 0.00 0.00 0.00; O 90: -0.46 -0.36 -0.80; O 127: 0.79 0.95 1.28; In 3: 0.75 -1.94 -1.59; In 37: -0.91 1.39 -2.15; In 24: -2.65 -1.01 -0.04; Ga 50: 0.48 2.72 0.70; O 120: -2.02 -0.80 1.93; In 13: -0.95 0.78 2.77; O 135: -2.73 1.09 -0.96; Ga 47: 2.56 0.57 1.68; O 85: 0.41 -3.17 -0.05; O 74: -1.33 2.51 1.63; O 141: 1.24 1.49 -2.66; O 136: -0.32 3.14 -0.93; O 115: 2.62 -1.19 -2.15; O 124: 2.34 2.96 -0.19; O 76: 3.74 0.50 0.25; O 75: -2.19 -3.03 -1.07", "nuclei": [{"nucleus": "²H of atom 168", "is": "a hydroxyl's H", "neighbours_(and_how_many_O_each_metal_has)": "nearest O at 0.990 and 1.78 Å; its O has In at 2.14 Å (4 O), In at 2.25 Å (6 O), In at 2.40 Å (6 O)", "C_Q_MHz": {"r²SCAN": 0.22, "LAK": 0.219, "HSE06": 0.22}, "η": {"r²SCAN": 0.04, "LAK": 0.04, "HSE06": 0.05}}, {"nucleus": "¹⁷O of atom 90", "is": "a hydroxyl's O", "neighbours_(and_how_many_O_each_metal_has)": "In at 2.14 Å (4 O), In at 2.25 Å (6 O), In at 2.40 Å (6 O); H at 0.990 Å", "from_the_defect_Å": 0.99, "in_the_perfect_film": "In at 2.03 Å (4 O), In at 2.11 Å (6 O), In at 2.11 Å (6 O)", "moved_from_there_Å": 0.22, "in_the_perfect_film_in_r²SCAN": {"C_Q_MHz": 5.03, "η": 0.16}, "C_Q_MHz": {"r²SCAN": -4.67, "LAK": -4.96, "HSE06": -4.66}, "η": {"r²SCAN": 0.35, "LAK": 0.3, "HSE06": 0.38}}, {"nucleus": "¹¹⁵In of atom 3", "is": "the most changed metal within 4 Å", "neighbours": "O at 2.00, 2.05, 2.08 and 2.14 Å; nearest metal Zn at 2.86 Å", "from_the_defect_Å": 2.61, "in_the_perfect_film": "O at 2.02, 2.03, 2.09 and 2.11 Å; nearest metal Zn at 2.91 Å", "moved_from_there_Å": 0.17, "in_the_perfect_film_in_r²SCAN": {"C_Q_MHz": 221, "η": 0.43}, "C_Q_MHz": {"r²SCAN": -298, "LAK": -296, "HSE06": -319}, "η": {"r²SCAN": 0.45, "LAK": 0.46, "HSE06": 0.45}}], "other_atoms_within_4_Å": {"columns": "the atom (and its neighbours), its distance from the defect in Å, C_Q in MHz in the perfect film in r²SCAN, the same here in r²SCAN, LAK and HSE06, and η here in r²SCAN", "rows": ["O 127 (InGa2) 1.79 4.92 3.26 3.06 3.44 0.74", "In 37 (6 O) 2.71 -85 -84 -83 -90 0.62", "In 24 (6 O) 2.83 323 -300 -297 -318 0.64", "Ga 50 (5 O) 2.85 16.3 15.1 15.3 15.7 0.37", "O 120 (In3) 2.90 5.25 5.54 5.02 5.87 0.37", "In 13 (5 O) 3.03 -163 -188 -186 -197 0.34", "O 135 (In4) 3.09 1.91 0.95 0.91 1.00 0.90", "Ga 47 (4 O) 3.12 12.7 10.7 10.6 11.1 0.32", "O 85 (InZn2) 3.20 5.00 4.42 4.13 -4.63 0.97", "O 74 (In2GaZn) 3.28 1.90 1.97 1.81 2.14 0.47", "O 141 (In2Ga) 3.29 5.96 5.97 5.49 6.25 0.56", "O 136 (In3Ga) 3.29 2.70 2.66 2.57 2.66 0.20", "O 115 (In2GaZn) 3.59 1.63 1.75 1.64 1.86 0.74", "O 124 (InGa2) 3.77 4.72 4.61 4.35 4.79 0.26", "O 76 (Ga2Zn, was InGa2Zn) 3.78 4.43 4.85 4.55 5.01 0.28", "O 75 (In3Zn) 3.89 -1.91 2.28 2.31 2.30 0.37"]}, "run_times": ["r²SCAN ground state, with core levels and field gradients, in VASP, 2 runs (168 to 169 atoms): 531 to 739 s each on 16 vCPUs (AMD EPYC, Intel Xeon).", "LAK ground state, with core levels and field gradients, in VASP (169 atoms): 599 s on 16 vCPUs (Intel Xeon).", "HSE06 ground state, with core levels and field gradients, in VASP (169 atoms): 3,083 s on 16 vCPUs (AMD EPYC)."]}